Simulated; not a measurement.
{"formula": "KHgPuS3", "space_group": "Cmcm", "property": "relaxed structure and formation energy", "method": {"name": "r²SCAN+rVV10", "program": "dft", "known_error": "On compounds of Pa to Cm in our tests, with or without rVV10, it missed over 50 measured formation enthalpies by 0.07 to 0.08 eV per atom and 147 volumes by 2.2% on average."}, "notes": ["A learned potential took the relaxation's first steps, and DFT finished it. No distortion of lower symmetry was looked for, except any that an order of spins or orbitals brings, so the crystal may be unstable against one.", "The values with spin–orbit coupling rest on a further run, with no atom moved and the spins started along c. All the others leave it out. With Pa to Cm we haven't tested the coupling's effect on the formation energy against measurement, and it can differ much between functionals and between programs.", "The hull is built from a list of measured and predicted phases of these elements, in the same method. Most of those were relaxed by a learned potential and then loosely by DFT, which in a few left the potential's cell as it was.", "In our tests the cohesive energies of Th to Cm missed by up to 1 eV per atom.", "The density takes Pu's mass number as 244.", "A label such as S1 counts that element's sites, in the structure's order.", "Our list of phases has no other structure of this formula, so none was compared.", "A partly filled 5f shell has several states in r²SCAN, and a calculation can end in one that is up to 0.1 eV per atom above the lowest, with another gap and another ranking of the magnetic orders.", "The moments on plutonium are the spins alone, without the orbital moment, which opposes the spin and is usually as large or larger. The real moments on plutonium, and their order, may be quite different, or they may vanish. With five 5f electrons plutonium's real moment is about 1 μB at most, and with six it is zero, so a larger spin here doesn't mean a larger real moment.", "Plutonium has no stable isotope, so this crystal is radioactive.", "r²SCAN+rVV10 can choose the wrong magnetic order, or give one to a crystal that really has none."], "caution": "Some of these results are doubtful; see the notes after them.", "structure": {"cell": {"a": 4.163, "b": 13.979, "c": 10.799}, "sites": [["K", "4c", 0, 0.2608, 0.25], ["Hg", "4c", 0, 0.551, 0.25], ["Pu", "4a", 0, 0, 0], ["S", "4c", 0, 0.9324, 0.25], ["S", "8f", 0, 0.3685, 0.5472]], "relaxed_in": "r²SCAN+rVV10", "before_relaxation": {"source": "a calculated one from the Alexandria database", "space_group": "Cmcm", "cell": {"a": 4.202, "b": 14.495, "c": 10.767}, "sites": [["K", "4c", 0, 0.2669, 0.25], ["Hg", "4c", 0, 0.5545, 0.25], ["Pu", "4a", 0, 0, 0], ["S", "4c", 0, 0.9379, 0.25], ["S", "8f", 0, 0.3741, 0.5411]]}}, "values": {"formation_energy_eV_per_atom": -1.356, "energy_above_hull_meV_per_atom": 39, "cohesive_energy_eV_per_atom": 3.79, "band_gap_eV": 0.63, "gap_is_direct": false, "least_direct_gap_eV": 0.75, "density_g_per_cm3": 6.13, "volume_Å3_per_atom": 26.18, "magnetic_order": "ferromagnetic", "kind_of_order_is_decided_in_this_method": false, "net_moment_μB_per_formula_unit": 5.0, "formation_energy_with_spin_orbit_eV_per_atom": -1.349, "band_gap_with_spin_orbit_eV": 0.61, "dimensions_of_bonding": 3, "is_polar": false, "nearest_neighbours_Å": {"Hg–S": 2.46, "Pu–S": 2.82, "K–S": 3.18}, "neighbours": {"K": "8 S (2 at 3.18, 4 at 3.52 and 2 at 3.55 Å)", "Hg": "4 S (2 at 2.46 and 2 at 2.66 Å) [HgS₄ tetrahedron, angles 103 to 126°]", "Pu": "6 S (4 at 2.82 and 2 at 2.86 Å) [PuS₆ octahedron, angles 85 to 95°]", "S1": "2 Hg at 2.66 Å, 2 Pu at 2.86 Å and 2 K at 3.18 Å", "S2": "1 Hg at 2.46 Å, 2 Pu at 2.82 Å and 3 K (2 at 3.52 and 1 at 3.55 Å)"}, "shortest_distances_of_other_pairs_Å": {"Hg–Pu": 3.48, "K–Hg": 3.6}, "lowest_mixture_of_other_formulas": [{"formula": "KPuS2", "space_group": "R-3m", "share_of_atoms": 0.667, "formation_energy_eV_per_atom": -1.972, "structure_is_by_analogy": true}, {"formula": "HgS", "space_group": "P3_221", "share_of_atoms": 0.333, "formation_energy_eV_per_atom": -0.242, "structure_is_from": "the Materials Project"}], "energy_above_that_mixture_meV_per_atom": 39}, "notes_on_the_results": {"notes": ["Through its 4 S, Hg shares edges with 4 Pu, and corners with 2 Hg (Hg–S–Hg 103°). Through its 6 S, Pu shares edges with 4 Hg and 2 Pu, and corners with 2 Pu (Pu–S–Pu 141°). That count leaves out K.", "The formation energy is relative to bcc K, solid Hg, distorted δ-Pu (not its usual form, antiferromagnetic in r²SCAN+rVV10, unlike the real metal) and orthorhombic S₈.", "The magnetic order is undecided, since the lowest states are too close to rank with confidence.", "The band gap is indirect, from Γ to the zone-boundary point k = (0.5, 0.5, 0). Both edges of the gap belong to the majority spin. The least direct gap within one spin lies at the zone-boundary point k = (0.5, 0.5, 0). r²SCAN puts the filled 5f levels of plutonium too high and the empty ones too low, so the real gap may be much wider than r²SCAN's. Here k is in the reciprocal axes of the conventional cell.", "Spin–orbit coupling changes the gap by at most a third, and on average narrows the direct gaps by under a third of the least one, so the bands are taken not to be inverted by it."]}, "run_times": {"relaxation_and_ground_state": ["The learned potential PET-OMat, first guess at the structure, which DFT may not use (12 atoms): 14 s on 4 vCPUs (AMD EPYC).", "r²SCAN+rVV10 single point, 2 runs (12 atoms, spin-polarised): 67 s (80 k-points, light settings) and 72 s (48 k-points) on 4 vCPUs (Intel Xeon).", "r²SCAN+rVV10 single point, 13 runs (spin-polarised): from 16 s (12 atoms, 81 k-points, light settings) to 78 s (12 atoms, 192 k-points) on 16 vCPUs, summing to 9.1 min.", "r²SCAN+rVV10 relaxation (12 atoms, 81 k-points, spin-polarised, 10 steps): 3.2 min on 16 vCPUs (Intel Xeon).", "r²SCAN+rVV10 single point with band energies, 3 runs (12 atoms, spin-polarised): from 28 s (48 k-points, bands at 17 k-points) to 39 s (144 k-points, bands at 24 k-points) on 16 vCPUs, summing to 1.7 min.", "r²SCAN+rVV10+SOC single point with band energies, 2 runs (12 atoms, 48 k-points): 1.8 min (bands at 17 k-points) and 12 min (with a search for the band edges over many further k-points) on 16 vCPUs.", "Together these used 7.5 vCPU-hours."]}}